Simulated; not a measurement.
{"formula": "Cr3Nb5Se20", "space_group": "Pm", "property": "band gap", "method": {"name": "HSE06, without phonons or spin–orbit coupling", "program": "dft", "known_error": "In our tests HSE06 left no gap in two magnets that are measured to have one of about 1 eV or more."}, "notes": ["The calculation keeps the crystal's symmetry, so it could miss a gap that needs orbitals or charges to order, or atoms to pair.", "Spin–orbit coupling, which is left out, can open a gap in a partly filled 4d or 5d shell.", "The remaining notes are on the crystal's structure and ground state.", "Without a U, r²SCAN+rVV10 can turn an insulating sulfide or selenide with moments into a metal, as r²SCAN did GaV₄S₈ in our tests, though most such metals had no gap in HSE06 either.", "r²SCAN+rVV10 can give a metal moments that are too large, or that the real one lacks, and can choose the wrong order."], "caution": "The crystal's structure or ground state is in some doubt; see the notes after the results.", "structure": {"cell": {"a": 9.266, "b": 3.529, "c": 18.837, "beta": 90.51}, "sites": [["Cr", "1a", 0, 0, 0], ["Cr", "1a", 0.4847, 0, 0.5072], ["Cr", "1b", 0.7496, 0.5, 0.6086], ["Nb", "1a", 0.0463, 0, 0.7324], ["Nb", "1a", 0.5203, 0, 0.2472], ["Nb", "1b", 0.1919, 0.5, 0.3798], ["Nb", "1b", 0.2293, 0.5, 0.1006], ["Nb", "1b", 0.7223, 0.5, 0.8705], ["Se", "1a", 0.0371, 0, 0.1336], ["Se", "1a", 0.0252, 0, 0.3125], ["Se", "1a", 0.0115, 0, 0.4377], ["Se", "1a", 0.4373, 0, 0.1057], ["Se", "1a", 0.4033, 0, 0.3793], ["Se", "1a", 0.5498, 0, 0.8045], ["Se", "1a", 0.5444, 0, 0.9293], ["Se", "1a", 0.5641, 0, 0.6338], ["Se", "1a", 0.9345, 0, 0.8702], ["Se", "1a", 0.9433, 0, 0.5964], ["Se", "1b", 0.1966, 0.5, 0.9725], ["Se", "1b", 0.2241, 0.5, 0.6728], ["Se", "1b", 0.216, 0.5, 0.7981], ["Se", "1b", 0.2901, 0.5, 0.5169], ["Se", "1b", 0.3068, 0.5, 0.244], ["Se", "1b", 0.6698, 0.5, 0.4822], ["Se", "1b", 0.7, 0.5, 0.1895], ["Se", "1b", 0.6902, 0.5, 0.3144], ["Se", "1b", 0.8346, 0.5, 0.7363], ["Se", "1b", 0.8125, 0.5, 0.0101]], "relaxed_in": "r²SCAN+rVV10", "starting_structure": "a calculated one from the Materials Project"}, "values": {"band_gap_eV": 0.0}, "ground_state": {"method": "r²SCAN+rVV10", "program": "dft", "energy_above_hull_meV_per_atom": 11, "band_gap_eV": 0.0, "magnetic_order": "ferromagnetic", "kind_of_order_is_decided_in_this_method": false}, "notes_on_the_results": {"notes": ["Neither spin has a gap at the Fermi level in HSE06.", "The remaining notes are on the crystal's structure and ground state.", "The magnetic order is undecided, since the lowest states are too close to rank with confidence."]}, "run_times": {"this_property": ["HSE06 single point with band energies, 2 runs (28 atoms, 18 k-points, bands at 8 k-points, spin-polarised): 25 to 38 min each on 32 vCPUs.", "PBEsol+U single point, 6 runs (28 atoms, 6 k-points, spin-polarised): 33 to 64 s each on 4 vCPUs (Intel Xeon), summing to 5.0 min.", "PBEsol+U search for the lowest filling of the orbitals (28 atoms, 6 k-points, spin-polarised, light settings): 8.5 min on 16 vCPUs (AMD EPYC).", "Together these used 36 vCPU-hours."]}}